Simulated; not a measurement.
{"formula": "Fe2HfSn", "space_group": "Fm-3m", "property": "altermagnetism and spin splitting", "method": {"name": "r²SCAN", "program": "dft", "known_error": "Its classing of a given order agreed with a second analysis for all 137 antiferromagnets in our tests, so it is as sure as the calculated order and structure."}, "notes": ["The values leave out spin–orbit coupling.", "The remaining notes are on the crystal's structure and ground state.", "r²SCAN puts the magnetic metals Cr, Fe and Co too low in energy beside many of their compounds, so one that has been made can seem unstable, most of all where that element is among its competing phases. r²SCAN puts grey tin, the reference for Sn, about 0.1 eV per atom too far below white tin, the metal (against the real difference in Mehl et al., arXiv:2010.07168). So a metal's formation energy can be about 0.1 eV too high for each Sn atom, as our fit to measured intermetallics also finds, with a wide scatter. That changes its energy above the hull only where elemental Sn is a competing phase.", "r²SCAN can give a metal moments that are too large, or that the real one lacks, and can choose the wrong order."], "caution": "The crystal's structure or ground state is in some doubt; see the notes after the results.", "structure": {"cell": {"a": 6.3}, "sites": [["Fe", "8c", 0.25, 0.25, 0.25], ["Hf", "4a", 0, 0, 0], ["Sn", "4b", 0.5, 0.5, 0.5]], "relaxed_in": "r²SCAN", "starting_structure": "a calculated one from the Open Quantum Materials Database"}, "values": {"is_altermagnet": false, "largest_spin_moment_within_a_sphere_μB": 2.17}, "ground_state": {"method": "r²SCAN", "program": "dft", "energy_above_hull_meV_per_atom": 111, "magnetic_order": "antiferromagnetic"}, "notes_on_the_results": {"notes": ["In the calculated order, spins are opposed in 1/3 of the Fe–Fe pairs at 3.15 Å and in 2/3 at 4.45 Å. The real crystal's pattern can be another.", "It isn't an altermagnet, since a translation takes one spin's atoms to the other's, which makes the two spins' bands the same at every k-point. None of the orders that were searched is one.", "The remaining notes are on the crystal's structure and ground state.", "In its magnetic order, a distortion strains the crystal by up to 1.2%, which is averaged out in the structure that is given."]}}